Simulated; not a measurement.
{"formula": "Li2CoCl4", "space_group": "P2/m", "property": "lattice thermal conductivity", "of": {"temperature_K": 600}, "method": {"name": "the phonons' Boltzmann equation with three-phonon, four-phonon and isotope scattering but none by spins, and wave-like tunnelling between branches, on forces from r²SCAN+U", "program": "The DFT code, phono3py 4.13 and FourPhonon 1.3, with our own scripts for the force constants", "known_error": "In our tests near 300 K, some in PBEsol, crystals that were too anharmonic for this method or had imaginary modes came out at 0.3 to 4 times the measured value."}, "notes": ["The crystal is taken as perfectly ordered, and any mixing of its elements on one kind of site, as in a solid solution, would usually lower the conductivity, and greatly if their masses differ widely.", "The forces are those of the antiferromagnetic state that was calculated, at 0 K. Heat that the spins carry is left out, and so is their scattering of phonons. That scattering would lower the lattice's part, above all where the spins are disordered. In our test at 300 K, MnF₂, MnO and MnTe, and NiO and Fe₂O₃ with a U, came out at 0.7 to 1.4 times their measured conductivities, but Cr₂O₃ at 3.4 times.", "An element's sites are numbered in the order in which the structure lists them.", "Wavevectors q are in the reciprocal axes of the conventional cell.", "The remaining notes are on the crystal's structure and ground state.", "In our tests on five chlorides and bromides, the gap in r²SCAN with a U was up to 1.5 eV too narrow.", "r²SCAN+U can choose the wrong magnetic order, or give one to a crystal that really has none.", "With a U, an order of the d orbitals can distort a crystal far more than it really does."], "caution": "Some of these results are doubtful; see the notes after them.", "values": {"conductivity_W_per_m_K": null}, "structure": {"cell": {"a": 6.261, "b": 3.597, "c": 6.296, "beta": 109.55}, "sites": [["Li", "1a", 0, 0, 0], ["Li", "1g", 0.5, 0, 0.5], ["Co", "1e", 0.5, 0.5, 0], ["Cl", "2m", 0.2692, 0, 0.7669], ["Cl", "2n", 0.2608, 0.5, 0.2391]], "relaxed_in": "r²SCAN+U (U = 2.3 eV on Co)", "starting_structure": "a calculated one from the Materials Project"}, "ground_state": {"method": "r²SCAN+U", "program": "dft", "energy_above_hull_meV_per_atom": 0, "magnetic_order": "antiferromagnetic"}, "notes_on_the_results": {"notes": ["The conductivity isn't settled, since in displacements as large as thermal motion's at 600 K the cubic forces are 35.4% of the harmonic ones, and we trust force constants of the lattice at rest only up to 30%. The fitted force constants give no imaginary phonon.", "Its phonons' widths are on average 30.5% of their frequencies, counting none as over 100%, where we trust this perturbation theory only up to 8%. Without four-phonon scattering, whose calculated rates are unsure once they are so high, the mean width would be 14.4%. The solution itself came to 0.83 W/(m K), as a mean over directions. That and the figures below may be far off, and count as no values. In our tests, crystals that were too anharmonic mostly came out at 0.4 to 0.9 times their measured conductivities, but CuI at 4 times. The force constants were fitted to the forces in 100 randomly displaced supercells, with Born charges found by perturbation theory with PBEsol+U, on the crystal as relaxed in that, with a U of 3.32 eV on Co.", "By direction, the solution came to 0.64 W/(m K) along a, 1.25 along b and 0.64 along c, and its principal values are 0.58, 0.67 and 1.25. The lowest lies 34° from the normal to a and b.", "The heat capacity is 2.13 MJ/(m³ K). In displacements as large as classical thermal motion's, the cubic forces are 35% of the harmonic ones. The strongest bonds set that figure, which says little of a loosely held atom. Over all the modes, most of which carry little heat, the phonons' widths are on average 30.5% of their frequencies, and would be 14.4% without four-phonon scattering. Four-phonon collisions make 21% of the scattering of those that carry the heat.", "Half of the heat is carried by phonons below 63 cm⁻¹, and nine tenths below 147, in a spectrum that reaches 363. Half is carried by free paths of over 2.4 nm, in modes that hold 1.9% of the heat capacity. Half is carried by phonons that are faster than 2.4 km/s, and half by those that live longer than 0.94 ps. These medians follow whichever modes still carry the heat, so more scattering can raise them. Those figures are of the mean over directions. In the worst one, half of the heat is carried by modes that hold 0.50% of the heat capacity, and the carriers' velocities have a median component that way of 1.6 km/s, and their lifetimes a median of 1.5 ps. In the best, those are 1.8%, 2.2 km/s and 0.82 ps.", "By frequency, in steps of 20 cm⁻¹ from zero, the shares of the heat are 6, 24, 17, 15, 11, 10, 5, 3, 2 and 1%, with 4% above 200. By branch, counted from the lowest at each wavevector, the first 6 carry 17, 32, 31, 5, 3 and 1%, and the other 15 together 11%.", "These are the 8 modes with the largest shares of the heat on this mesh of 1,377 wavevectors, each with its number of equivalent wavevectors, its frequency, speed and lifetime, and their joint share: branch 3 at q = (0, 1/17, 0), ×2, 28 cm⁻¹, 5.1 km/s, 9.1 ps, 3.4%; branch 2 at q = (0, 1/17, 1/9), ×4, 24 cm⁻¹, 2.8 km/s, 9.7 ps, 2.1%; branch 2 at q = (1/9, 1/17, 0), ×4, 24 cm⁻¹, 2.8 km/s, 9.4 ps, 2.0%; branch 3 at q = (0, 0, 1/9), ×2, 26 cm⁻¹, 4.1 km/s, 6.4 ps, 1.8%; branch 3 at q = (1/9, 0, 0), ×2, 26 cm⁻¹, 4.1 km/s, 5.3 ps, 1.5%; branch 2 at q = (1/9, 0, −1/9), ×2, 20 cm⁻¹, 2.6 km/s, 9.8 ps, 1.1%; branch 3 at q = (1/9, 1/17, 0), ×4, 36 cm⁻¹, 4.3 km/s, 2.3 ps, 1.1%; branch 3 at q = (0, 1/17, 1/9), ×4, 36 cm⁻¹, 4.3 km/s, 2.2 ps, 1.1%. The modes nearest Γ also stand for the longer waves that the mesh misses, so their shares, and those of the lowest frequencies, depend on the mesh. The four-phonon rates are sampled at random, so the lifetime and share of a mode that is scattered mostly that way can be far off.", "It would be 19% higher without four-phonon scattering, the same with one isotope of each element, and the same by relaxation times. Tunnelling between modes gives 39% of it, or 0.32 W/(m K), which is left out of the shares of the heat above. Our own correction for the longest sound waves, which phono3py's mesh samples poorly, gives 5% of the conductivity. In grains of 100 nm, whose walls scatter every phonon, it is 0.80 W/(m K), or 96% as much. That includes 0.32 W/(m K) of tunnelling, which was calculated again with the walls' scattering added to the modes' widths. Of the heat in those grains, tunnelling aside, half is carried below 67 cm⁻¹ and nine tenths below 152, and the lowest three branches carry 78%. With tunnelling, the conductivity within such a grain is 0.62 W/(m K) along a, 1.20 along b and 0.61 along c. Tunnelling isn't calculated again for the mean values without four-phonon scattering and with one isotope of each element, but is held at 0.32 W/(m K).", "By the fitted force constants, the lowest optical mode at Γ is 105 cm⁻¹, with 46% of its kinetic energy on Cl (36% on Cl2), 28% on Co and 26% on Li (13% on Li2 and 13% on Li1); and the lowest mode of the waves that double the cell, at q = (0, 0, 1/2), is 43 cm⁻¹, moving the atoms mostly along a, with 57% of its kinetic energy on Cl (33% on Cl1 and 24% on Cl2) and 40% on Co. A mode can be low because its atoms are heavy, so these shares needn't show which atom is held most loosely.", "At 600 K its phonons are strongly damped. Heat then also shifts their frequencies, which is left out, and can change the value by a third or more.", "A separate calculation of its harmonic spectrum, by frozen waves, found no imaginary mode at its own wavevectors.", "The remaining notes are on the crystal's structure and ground state.", "The crystal's structure is within 0.1 Å of space group Cmmm.", "The crystal's relaxation began in space group Cmmm with 7 atoms in the primitive cell, and didn't keep that symmetry."]}, "run_times": {"this_property": ["Drawing of randomly displaced supercells: 2 s on 4 vCPUs (AMD EPYC).", "r²SCAN+U single point, 104 runs (spin-polarised): from 17 s (56 atoms, 2 k-points) to 2.7 min (70 atoms, 4 k-points) on 16 vCPUs (AMD EPYC), summing to 72 min.", "PBEsol+U single point, 4 runs (14 atoms, spin-polarised): from 7 s (24 k-points, light settings) to 15 s (40 k-points) on 4 vCPUs (AMD EPYC), summing to 40 s.", "PBEsol+U search for the lowest filling of the orbitals, 2 runs (14 atoms, 8 k-points, spin-polarised, light settings): 5 to 31 s each on 4 vCPUs (AMD EPYC).", "PBEsol+U relaxation, 2 runs (14 atoms, spin-polarised): 10 s (40 k-points, 6 steps) and 12 s (144 k-points, 2 steps) on 16 vCPUs (AMD EPYC).", "PBEsol+U single point with band energies, 2 runs (14 atoms, 144 k-points, spin-polarised): 9 s (bands at 26 k-points) and 15 s (bands at 82 k-points) on 16 vCPUs (AMD EPYC).", "PBEsol+U DFPT permittivity and Born charges with their ground state (14 atoms, 60 k-points, further k-points of its own for the field's response, spin-polarised): 60 s on 16 vCPUs (AMD EPYC).", "phono3py and FourPhonon, phonon Boltzmann transport with three-phonon scattering and randomly sampled four-phonon processes, after a fit of force constants to given forces (7 atoms, 1,377 three-phonon q-points): 5.3 min on 16 vCPUs (AMD EPYC).", "Together these used 21 vCPU-hours."]}}